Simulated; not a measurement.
{"formula": "Gd2HfS5", "space_group": "Pnma", "property": "altermagnetism and spin splitting", "method": {"name": "r²SCAN", "program": "dft", "known_error": "Its classing of a given order agreed with a second analysis for all 137 antiferromagnets in our tests, so it is as sure as the calculated order and structure."}, "notes": ["The values leave out spin–orbit coupling.", "The remaining notes are on the crystal's structure and ground state.", "The gap in r²SCAN is typically 20 to 30% too narrow, by our tests.", "r²SCAN can choose the wrong magnetic order, or give one to a crystal that really has none."], "structure": {"cell": {"a": 11.547, "b": 7.815, "c": 7.293}, "sites": [["Gd", "8d", 0.1778, 0.002, 0.0261], ["Hf", "4c", 0.4939, 0.25, 0.0744], ["S", "4c", 0.2067, 0.25, 0.3147], ["S", "4c", 0.318, 0.25, 0.837], ["S", "4c", 0.4959, 0.25, 0.4457], ["S", "8d", 0.0904, 0.0356, 0.662]], "relaxed_in": "r²SCAN", "starting_structure": "a calculated one from the Materials Project"}, "values": {"is_altermagnet": false, "largest_spin_moment_within_a_sphere_μB": 6.99, "best_other_order_less_best_altermagnet_meV_per_magnetic_atom": -1.4}, "ground_state": {"method": "r²SCAN", "program": "dft", "energy_above_hull_meV_per_atom": 0, "magnetic_order": "antiferromagnetic"}, "notes_on_the_results": {"notes": ["In the calculated order, spins are parallel out to 3.94 Å, and opposed in all of the Gd–Gd pairs at 4.01 Å and in all at 4.12 Å. The real crystal's pattern can be another.", "It isn't an altermagnet, since an inversion takes one spin's atoms to the other's, which makes the two spins' bands the same at every k-point. Of the orders that were searched, the best altermagnet lies 1.4 meV per Gd higher. That compares the best order of each sort on the structure and k-points of the search's rougher runs, and so leaves out what each gains by relaxing."]}}